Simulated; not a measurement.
{"formula": "Nb4AlC3", "space_group": "P6_3/mmc", "property": "Seebeck coefficient against doping and temperature", "of": {"carriers": "electrons"}, "method": {"name": "Boltzmann equation at a constant relaxation time, on r²SCAN's bands with spin–orbit coupling", "program": "The DFT code and BoltzTraP2 26.3.1", "known_error": "In our tests on six undoped semimetals at 300 K, it had the wrong sign in four, and missed the measured coefficients by 9 to 177 μV/K. In later tests with the DFT code on ScAs and WSi₂, whose bands overlap by over 1 eV, it had the right signs, and missed their small coefficients by up to 7 μV/K. Our only test on a doped crystal whose bands overlap by over 0.1 eV in r²SCAN was Cu₃SbSe₄, which is really a semiconductor, and there it missed measured coefficients by up to 340 μV/K. Our checks add no k-points between the lines that a note describes, so a value can occasionally be off by several times what they show, above all where many bands cross near an edge, as in a supercell."}, "notes": ["Each mass is that of one parabolic band with as many electrons and the same conductivity or Seebeck coefficient. Those are of the electrons alone, and count the undoped crystal's own among them.", "The values without an axis are for grains of all orientations side by side.", "While one sign of carrier conducts, the coefficient depends on how the relaxation time changes with energy, and not on its length. The second set of values has scattering in proportion to the density of states, which in doped crystals missed measurements by more, nearly always falling short, and sometimes had the wrong sign. Among undoped semimetals it had the measured sign in CoSi, NbP, NbAs, TaAs and ScAs, but on r²SCAN's bands not in Fe₂VAl.", "Doping only moves the Fermi level in the static crystal's bands, which is crude at 10²¹ per cm³. Phonon drag and polarons are left out, and whether the crystal can be so doped or so heated isn't calculated."], "caution": "Some of these results are doubtful; see the notes after them.", "values": {"net_doping_per_cm3": [1e+18, 1e+19, 1e+20, 1e+21], "seebeck_coefficient_microvolt_per_K": {"300 K": [-14, -14, -14, -14], "600 K": [-27, -27, -27, -27], "900 K": [-38, -38, -38, -37]}, "seebeck_coefficient_with_scattering_by_density_of_states_microvolt_per_K": {"300 K": [1, 1, 2, 4], "600 K": [-4, -4, -3, -1], "900 K": [-7, -7, -7, -6]}, "seebeck_coefficient_by_axis_microvolt_per_K": {"a": {"300 K": [-13, -13, -13, -12], "600 K": [-25, -25, -25, -25], "900 K": [-35, -35, -35, -34]}, "c": {"300 K": [-22, -22, -22, -19], "600 K": [-39, -39, -38, -37], "900 K": [-53, -53, -53, -51]}}, "conductivity_over_relaxation_time_1e18_per_ohm_m_s": {"300 K": [190, 190, 190, 200], "600 K": [190, 190, 190, 200], "900 K": [190, 190, 190, 200]}, "conductivity_over_relaxation_time_by_axis_1e18_per_ohm_m_s": {"a": {"300 K": [240, 240, 240, 260], "600 K": [240, 240, 240, 260], "900 K": [240, 240, 240, 260]}, "c": {"300 K": [85, 85, 87, 97], "600 K": [85, 85, 86, 96], "900 K": [86, 86, 87, 95]}}, "undoped_seebeck_coefficient_microvolt_per_K": {"300 K": -14, "600 K": -27, "900 K": -38}, "undoped_seebeck_coefficient_with_scattering_by_density_of_states_microvolt_per_K": {"300 K": 1, "600 K": -4, "900 K": -7}, "undoped_seebeck_coefficient_by_axis_microvolt_per_K": {"a": {"300 K": -13, "600 K": -25, "900 K": -35}, "c": {"300 K": -22, "600 K": -39, "900 K": -53}}, "undoped_conductivity_over_relaxation_time_1e18_per_ohm_m_s": {"300 K": 190, "600 K": 190, "900 K": 190}, "undoped_conductivity_over_relaxation_time_by_axis_1e18_per_ohm_m_s": {"a": {"300 K": 240, "600 K": 240, "900 K": 240}, "c": {"300 K": 85, "600 K": 85, "900 K": 86}}, "undoped_carriers_of_each_sign_per_cm3": {"300 K": 6e+21, "600 K": 6e+21, "900 K": 6e+21}, "fermi_level_above_the_conduction_band_bottom_eV": {"300 K": [0.66, 0.66, 0.67, 0.71], "600 K": [0.66, 0.66, 0.66, 0.7], "900 K": [0.65, 0.65, 0.65, 0.69]}, "conductivity_mass_in_electron_masses": {"300 K": [1.4, 1.4, 1.4, 1.4], "600 K": [1.4, 1.4, 1.4, 1.4], "900 K": [1.4, 1.4, 1.4, 1.4]}, "seebeck_mass_in_electron_masses": {"300 K": [1.7, 1.7, 1.7, 1.8], "600 K": [1.8, 1.8, 1.8, 1.9], "900 K": [1.8, 1.8, 1.8, 1.8]}, "highest_power_factor_over_relaxation_time_1e10_W_per_m_K2_s": {"300 K": 3.7, "600 K": 15, "900 K": 28}, "doping_at_that_power_factor_per_cm3": {"300 K": 1e+17, "600 K": 1e+21, "900 K": 1e+21}, "seebeck_coefficient_at_that_power_factor_microvolt_per_K": {"300 K": -14, "600 K": -27, "900 K": -37}, "overlap_of_these_bands_eV": 1.57}, "structure": {"cell": {"a": 3.142, "c": 24.278}, "sites": [["Nb", "4e", 0, 0, 0.157], ["Nb", "4f", "1/3", "2/3", 0.0551], ["Al", "2c", "1/3", "2/3", 0.25], ["C", "2a", 0, 0, 0], ["C", "4f", "1/3", "2/3", 0.6083]], "relaxed_in": "r²SCAN", "starting_structure": "a calculated one from the Materials Project"}, "ground_state": {"method": "r²SCAN", "program": "dft", "energy_above_hull_meV_per_atom": 10, "magnetic_order": "none"}, "notes_on_the_results": {"notes": ["The undoped crystal's own electrons and holes change the coefficient by 10 μV/K or more up to 10²⁰ per cm³ at 300 K, up to 10²¹ at 600 K and up to 10²¹ at 900 K, and the second set's often at heavier doping and lower temperature too. Those values hang on the overlap, and on giving electrons and holes the same relaxation time. r²SCAN can close a real gap. HSE06 gives these bands no gap.", "The bands have an overlap of 1.57 eV, against an overlap of 1.52 eV without spin–orbit coupling. A narrow gap or an overlap can change much with the method, and these results with it.", "The sums count the calculated bands' states within 1.2 eV of the band edges, with BoltzTraP2's limit on the Fermi function's argument (fd._FD_XMAX) set to 60. For the second set, our script finds the mean squared velocity at each energy in bins of 0.005 meV, on up to eight randomly shifted k-meshes.", "BoltzTraP2 interpolated the bands from 2,331 k-points that symmetry leaves distinct, and misses further points in and around the overlap by about 3 meV. The crystal's lattice planes lie up to 24.3 Å apart, so each k-point near a band edge was put on a line of 16 across the zone, at right angles to those planes. As a check, the sums were repeated with lines of half as many, and with a Fourier series that is smoother from one line to the next, and on a coarser mesh of the interpolated bands, each time with other random shifts. That changes the given tables of Seebeck coefficients and conductivities by 5% or less, with a coefficient's size taken as at least 86 μV/K and at most 500.", "If the real crystal has a gap, even HSE06 may leave it too narrow or closed, since the structure was relaxed without one, which can move the bonds that set it.", "The undoped values hang on the overlap, and the coefficient above all on the assumption that electrons and holes have the same relaxation time. At 300 K the two sets disagree even in its sign, so the bands alone don't settle it.", "The highest power factor is sought among the dopings of 10¹⁷ to 10²¹ per cm³ that give the coefficient the carriers' own sign, and leave the Fermi level within 0.5 eV of the overlap. At 300, 600 and 900 K it is still rising at one of those limits. At 300, 600 and 900 K its coefficient is under 100 μV/K in size, so the carriers' own conduction of heat would leave a poor thermoelectric."]}, "run_times": {"this_property": ["r²SCAN+SOC single point with band energies, 13 runs (16 atoms, 338 k-points): from 26 s (bands at 38 k-points) to 6.2 min (bands at 236 k-points) on 16 vCPUs, summing to 27 min.", "BoltzTraP2, band interpolation and Boltzmann transport, 4 runs (16 atoms, 24 bands): from 3.7 min to 4.1 min (both of those: 2,331 irreducible k-points) on 4 vCPUs (AMD EPYC), summing to 15 min.", "Together these used 8.3 vCPU-hours."]}}